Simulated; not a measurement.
{"step": "Mo((CH3)3CNH)(NH3)* → Mo((CH3)3CNH2)(NH2)*", "face": "β-Mo₂N(001)", "about": "Part of a network of reactions for the thermal atomic layer deposition of Mo2N on itself. The slab was cut from the crystal at rev-vdW-DF2's lattice (a = 4.244, c = 7.987 Å), and is 10.3 Å thick, with its lowest 67% of atoms held and Mo and N outermost. In rev-vdW-DF2 it had the lowest surface energy of 12 endings with the film's own formula, of 8 low-index faces that aren't polar, each in its smallest cell. In rev-vdW-DF2's tests of this slab with Cl, CO and an adatom, a finer k-mesh than the energies' moved an energy of adsorption by up to 0.03 eV (1.3%), a wider cell (where the site was the same) by 0.01 eV (0.4%), and more held layers by 0.01 eV (0.6%), where the percentages are of those energies' mean size. In rev-vdW-DF2 3.5% of the bulk crystal's phonon modes are imaginary, down to 125i cm⁻¹, so it may distort, though this slab didn't. By that functional's static energies this ending would take up more N wherever the film is stable, so a lone fragment here binds to a face that would probably be partly covered. Vibrations are taken on a rigid slab, so by the reduced mass the stretch of a bond to one of its N, other than H's, can be a quarter or more too low. The film is taken to be this form of the crystal, though it may grow in another, or be amorphous.", "method": "Plane-wave PAW DFT in our DFT code. rev-vdW-DF2 made the structures and vibrations, from starts that learned potentials proposed, and r²SCAN+rVV10, optB88-vdW and RPBE are single points on those structures. optB88-vdW is close kin to rev-vdW-DF2, so their agreement shows little, and RPBE has no dispersion, so it binds large fragments too weakly. A star marks what is adsorbed. Each fragment is alone in its cell on a clean face, where a film that grows is crowded and rough. Energies are electronic, with no zero-point energy unless they say so. The slab is Mo72N36, with its lowest 72 atoms held, in a cell of 1.08 nm² by 27.5 Å, with a dipole correction. Its k-mesh is 2×2 shifted for structures and 3×3 shifted for energies, which are extrapolated from a Gaussian smearing of 0.2 eV. Each energy had a search for lower electronic states. rev-vdW-DF2's also tested for a magnet, and the other methods have spin only where it found one. Wavenumbers are with the slab held still, so by the reduced mass the stretch of a bond to one of its atoms is too low, by up to about half where that atom is much the lighter. Reactants and products are each at their lowest found, and apart, from runs that aren't among those timed here. Atoms count as bonded within 1.22 times the sum of their covalent radii plus 0.1 Å, and hollows of different stacking aren't told apart.", "search": "The learned potential PET-MAD began 18 scans and 40 guesses with the bonds half made, and refined the lowest, which it also tried at 24 other places. Another learned potential climbed from 32 copies of the lowest tops. DFT tried 3 of the lowest paths, and a lower one may exist. Moves between sites and conformers are taken to be faster than the step. One calculator jumped between all these structures, which is the likely cause of any warning on its trajectory's energy.", "known_errors": ["Against 15 barriers of small molecules on Ru, Rh, Ir and NiAl, derived from measurements (three are those of functionals that match molecular beams, one of them RPBE), the mean absolute error was 0.41 eV (46% of the mean size) in rev-vdW-DF2, 0.50 (55%) in r²SCAN+rVV10, 0.35 (39%) in optB88-vdW and 0.16 (18%) in RPBE. On average rev-vdW-DF2 put the 7 from the gas 0.56 eV (77%) too low, the 5 splittings on the surface 0.29 eV (31%) too low and the 3 recombinations 0.28 eV (22%) too high. In rev-vdW-DF2, 29 differences between them of over 0.2 eV (0.87 on average) were 58% off, and 86% had the right sign. So rev-vdW-DF2 missed our pass mark (0.2 eV and 25%, with differences under 50% off and 85% right in sign). RPBE met it. Trends between faces are barely tested. No measured case had a halogen, a precursor or a large ligand, or was on Mo or a silicide.", "In all 26 whole reactions that were checked against tabulated enthalpies (of metal halides, carbonyls and RuO₄), all four methods put the way from the gaseous precursor to the film too far uphill, by a mean 1.6 to 1.9 eV a molecule (47% to 57% of the mean size). Their spread doesn't show this error, and how it's shared among the steps is unknown.", "A random 162 steps were searched again on PET-MAD alone, about three times as hard and from another seed. In rev-vdW-DF2 its top was over 0.1 eV lower (about 14% of a typical barrier) in 24, and that much higher in 11. Only 10 of the lower ones were converged saddles that lead to the products, and those were at most 0.5 eV lower.", "As a test of the program alone, VASP made r²SCAN+rVV10 single points on the same structures for 1099 steps of smaller fragments without spin. Its barriers differed from our DFT code's by a mean 0.004 eV (0.6% of their mean size), and by at most 0.03."], "outcome": "The top is a saddle that was converged on DFT's forces, with a negative curvature along its mode. DFT relaxations from its two sides gave the structures before and after it. Those could stop at 0.05 eV/Å, so either may be a shelf and no true minimum.", "top_above_the_reactants_eV": {"rev-vdW-DF2": 1.11, "r²SCAN+rVV10": 1.07, "optB88-vdW": 1.19, "RPBE": 1.21, "range": "0.14 eV, 12% of their mean size (0.12 eV without RPBE)"}, "reaction_energy_eV": {"rev-vdW-DF2": -0.1, "r²SCAN+rVV10": -0.06, "optB88-vdW": -0.09, "RPBE": -0.4, "range": "0.34 eV, 209% of their mean size (0.04 eV without RPBE)", "signs": "agree"}, "rates": {"about": "By transition-state theory, at kT/h over the highest in free energy of the top and the two sides, with no tunnelling, diffusion or count of equivalent paths. Where two fragments meet, a constant is per site, and is to be multiplied by both coverages. The adsorbate's atoms vibrate harmonically on a rigid slab, with imaginary modes and those under 50 cm⁻¹ raised to that, which understates the entropy of what is loosely bound.", "°C": [200, 300, 400], "forward": {"rev-vdW-DF2_zero_point_change_to_the_top_eV": -0.14, "rev-vdW-DF2_prefactor_over_the_top_at_300_°C_per_s": "3.3e+12", "log10_rate_constant_per_s": {"rev-vdW-DF2": [2.2, 4.0, 5.3], "r²SCAN+rVV10": [2.6, 4.4, 5.6], "optB88-vdW": [1.4, 3.4, 4.7], "RPBE": [1.2, 3.2, 4.6], "range": [1.4, 1.2, 1.0], "range_without_RPBE": [1.2, 1.0, 0.9]}}, "backward": {"rev-vdW-DF2_zero_point_change_to_the_top_eV": -0.18, "rev-vdW-DF2_prefactor_over_the_top_at_300_°C_per_s": "4.0e+12", "log10_rate_constant_per_s": {"rev-vdW-DF2": [1.6, 3.6, 5.0], "r²SCAN+rVV10": [2.4, 4.2, 5.5], "optB88-vdW": [0.8, 2.9, 4.4], "RPBE": [-2.7, 0.0, 2.0], "range": [5.1, 4.2, 3.5], "range_without_RPBE": [1.6, 1.3, 1.1]}}}, "in_rev-vdW-DF2": {"apart": {"Mo((CH3)3CNH)(NH3)*": "Mo to 4 Mo; N to 1 Mo", "Mo((CH3)3CNH2)(NH2)*": "Mo to 4 Mo; N to 1 Mo"}, "along_the_path": {"before": {"eV_against_the_top_on_the_structures_mesh": -1.08, "parting_N17–H20_Å": 1.02, "forming_N15–H20_Å": 3.29, "bonded": "Mo to 5 Mo and 1 N; N to 1 Mo"}, "top": {"eV_against_the_top_on_the_structures_mesh": 0.0, "parting_N17–H20_Å": 1.29, "forming_N15–H20_Å": 1.36, "bonded": "Mo to 5 Mo; H to 1 Mo; N to 1 Mo"}, "after": {"eV_against_the_top_on_the_structures_mesh": -0.55, "parting_N17–H20_Å": 2.42, "forming_N15–H20_Å": 1.03, "bonded": "Mo to 5 Mo; H to 1 Mo; N to 1 Mo"}}, "at_the_top": {"bonds_to_the_slab_Å": {"Mo1–Mo(s)": [2.34, 2.56, 2.59, 2.81, 3.25], "H10–Mo(s)": [2.12], "N15–Mo(s)": [2.31]}, "own_bonds_Å": {"C2–C6": 1.53, "C6–C7": 1.53, "C6–C11": 1.54, "C6–N15": 1.5, "Mo1–N17": 2.15, "N17–H20": 1.29}, "bader_charge_e": -0.14, "bader_charges_e": {"Mo1": 0.42, "C2": 0.01, "C6": 0.35, "C7": -0.02, "C11": 0.02, "N15": -1.1, "N17": -1.19}, "work_function_eV": {"clean": 4.15, "with_it": 3.31}, "d_band_centre_of_the_bonded_atoms_when_clean_eV": -0.32, "largest_move_of_a_slab_atom_Å": 0.15, "wavenumbers_cm-1": "1312i 58 68 72 99 118 138 151 171 187 196 245 272 292 357 391 397 410 474 483 508 577 604 649 734 756 859 895 912 927 981 1013 1126 1165 1194 1290 1301 1343 1367 1385 1425 1428 1442 1446 1451 1490 1587 1605 2678 2933 2935 2943 2984 2997 2999 3009 3014 3237 3375 3471", "structure_Å": "Mo1 0.00 0.00 1.20; C2 -3.05 -0.18 3.39; H3 -3.93 -0.45 3.99; H4 -2.15 -0.45 3.97; H5 -3.06 -0.80 2.47; C6 -3.07 1.31 3.05; C7 -4.44 1.66 2.45; H8 -4.43 2.67 2.01; H9 -5.23 1.64 3.21; H10 -4.76 0.87 1.72; C11 -2.89 2.15 4.33; H12 -2.95 3.22 4.10; H13 -3.68 1.91 5.06; H14 -1.91 1.95 4.79; N15 -1.93 1.63 2.13; H16 -1.82 2.66 2.12; N17 0.24 0.65 3.23; H18 0.14 -0.01 4.00; H19 1.03 1.27 3.42; H20 -0.84 1.25 2.86; Mo(s) -0.29 -0.17 -2.04; Mo(s) -1.74 -1.65 -0.27; Mo(s) 1.25 1.35 -0.25; Mo(s) -1.80 1.29 -0.15; Mo(s) 1.22 -1.74 -0.23; Mo(s) -4.77 1.35 -0.34"}}, "notes": ["Past the top further bonds part, to give Mo(NH2)* + (CH3)3CNH2*, so the path doesn't end at the equation's products, and any backward rate follows only from detailed balance."], "doubts": ["Some of these results are doubtful; see the notes after them."], "notes_on_the_results": {"doubts": ["The top had the program's warning on its electronic state: density in vacuum."]}, "run_times": ["a search for a fragment's poses with the learned potential PET-MAD (128 atoms): 1,036 s on 16 vCPUs (AMD EPYC).", "a search for a step's saddles with the learned potential PET-MAD (128 atoms): 1,090 s on 16 vCPUs (AMD EPYC).", "rev-vdW-DF2 search for a saddle and its ends in our DFT code, with the learned potential PET-MAD choosing the steps (128 atoms): 3,839 s on 16 vCPUs (Intel Xeon).", "rev-vdW-DF2 relaxation of a slab in our DFT code (108 atoms): 56 s on 16 vCPUs (AMD EPYC).", "rev-vdW-DF2 single point on a slab in our DFT code, with a search for lower electronic states, 3 runs (108 to 128 atoms): 31 to 1,487 s each on 16 vCPUs (AMD EPYC, Intel Xeon).", "r²SCAN+rVV10 single point on a slab in our DFT code, with a search for lower electronic states, 2 runs (108 to 128 atoms): 200 to 227 s each on 16 vCPUs (AMD EPYC).", "optB88-vdW single point on a slab in our DFT code, with a search for lower electronic states, 2 runs (108 to 128 atoms): 95 to 343 s each on 16 vCPUs (Intel Xeon).", "RPBE single point on a slab in our DFT code, with a search for lower electronic states, 2 runs (108 to 128 atoms): 87 to 122 s each on 16 vCPUs (AMD EPYC, Intel Xeon).", "searches for saddles and their ends with a learned potential, and not DFT (128 atoms): 22 s on one shared H100.", "rev-vdW-DF2 force constants of an adsorbate by finite differences in our DFT code, 4 runs (128 atoms): 635 to 1,478 s each on 16 vCPUs (AMD EPYC, Intel Xeon)."]}